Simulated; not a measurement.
{"material": "Fd-3m C(110) on Im-3m Fe(110)", "what": "A dielectric film's permittivity, and the inverse capacitance of its ideal interface, calculated in r²SCAN+rVV10", "check_against_measurements": "The interface capacitance from this method failed its check against measurements, so it is only an ideal, abrupt interface's and shouldn't be taken for a real device's. On six measured capacitors it did worse than guessing, being about 60 m²/F too low for two of amorphous Al₂O₃, for which sapphire stood in, and from 7 too low to 9 too high for the others. The permittivities were far better than guessing, but also missed the bars that were set beforehand: the static one through a few crystals with soft modes, and the electronic one narrowly.", "cell": {"method": "Both lattices are from r²SCAN+rVV10 in VASP, and the electrode is strained to fit the film. This is the pair's smallest fit, whose faces needn't be those that would grow. The learned potential PET-MAD, with D3's dispersion, relaxed 32 placings and chose the endings and how the two lie. The potential has no spin, so it held the electrode rigid, with stand-ins for any Fe or Co. r²SCAN+rVV10 in our DFT code then relaxed the stack to 0.01 eV/Å, within any symmetry that it nearly had, and with the electrode's last 3 Å held where that potential left it. In DFT the electrode started as a ferromagnet. It wasn't searched for unstable modes, and nothing tests whether the two would react.", "film": {"bulk_lattice_lengths_A": [3.559, 3.559, 3.559], "atoms": 72, "thickness_between_outer_atoms_A": 21.0, "plane_at_the_interface_before_relaxing": "4 C"}, "electrode": {"bulk_lattice_lengths_A": [2.855, 2.855, 2.855], "atoms": 15, "thickness_between_outer_atoms_A": 8.0, "plane_at_the_interface_before_relaxing": "3 Fe", "strain_in_the_plane": "+1.8% and +1.8%"}, "shortest_distance_across": "2.05 Å, from the electrode's Fe to the film's C"}, "warnings": ["Hydrogen closes the film's outer face."], "with_frozen_ions": {"method": "r²SCAN+rVV10, with electrons and then holes drawn in by a charged sheet over the film. The ions are frozen.", "program": "our DFT code", "no_value": "The gate changed the filling of the film's own levels by more than our limit, which is 2% of the added carriers, with both electrons and holes. That says nothing of a real stack's leakage, since this functional's gaps are too narrow and the levels may belong to the film's cut faces."}, "bulk_crystal": {"method": "The dielectric response of the film's bulk crystal in r²SCAN+rVV10, along the film's normal, at 0 K and in a fixed cell", "program": "our DFT code", "known_error": "Against measurements, the electronic value was 5% too high on average (41 crystals). The static one was a median of 5% off (43), but up to 60% too high where a mode is soft, and over three times too high in rutile.", "pressure_at_this_lattice_GPa": -0.5, "static_permittivity": 5.79, "electronic_permittivity": 5.79}, "structure": {"about": "As relaxed above. The first 72 atoms are the film's.", "cell_in_the_plane_A": [[2.516, 0.0], [0.0, 7.118]], "symbols": "C C C C C C C C C C C C C C C C C C C C C C C C C C C C C C C C C C H H C C C C C C C C C C C C C C C C C C C C C C C C C C C C C C C C C C H H Fe Fe Fe Fe Fe Fe Fe Fe Fe Fe Fe Fe Fe Fe Fe", "positions_A": "1.26 2.65 35.74; 2.52 1.80 35.74; 2.52 0.89 34.51; 1.26 0.00 34.51; 1.26 2.67 33.25; 2.52 1.78 33.25; 0.00 0.89 31.99; 1.26 0.00 31.99; 1.26 2.67 30.73; 0.00 1.78 30.73; 0.00 0.89 29.47; 1.26 0.00 29.47; 1.26 2.67 28.22; 0.00 1.78 28.22; 0.00 0.89 26.96; 1.26 0.00 26.96; 1.26 2.67 25.70; 0.00 1.78 25.70; 0.00 0.89 24.44; 1.26 0.00 24.44; 1.26 2.67 23.18; 0.00 1.78 23.19; 0.00 0.89 21.93; 1.26 0.00 21.93; 1.26 2.67 20.67; 0.00 1.78 20.67; 0.00 0.89 19.41; 1.26 0.00 19.41; 1.26 2.67 18.15; 0.00 1.78 18.15; 0.00 0.87 16.90; 1.26 0.01 16.90; 1.26 2.62 15.69; -0.01 1.78 15.68; 1.26 3.25 36.65; 2.52 1.20 36.65; 1.26 6.21 35.74; 2.52 5.36 35.74; 2.52 4.44 34.51; 1.26 3.56 34.51; 1.26 6.23 33.25; 2.52 5.34 33.25; 0.00 4.45 31.99; 1.26 3.56 31.99; 1.26 6.23 30.73; 0.00 5.34 30.73; 0.00 4.45 29.47; 1.26 3.56 29.47; 1.26 6.23 28.22; 0.00 5.34 28.22; 0.00 4.45 26.96; 1.26 3.56 26.96; 1.26 6.23 25.70; 0.00 5.34 25.70; 0.00 4.45 24.44; 1.26 3.56 24.44; 1.26 6.23 23.19; 0.00 5.34 23.18; 0.00 4.45 21.93; 1.26 3.56 21.93; 1.26 6.23 20.67; 0.00 5.34 20.67; 0.00 4.45 19.41; 1.26 3.56 19.41; 1.26 6.22 18.15; 2.52 5.34 18.15; 2.52 4.44 16.87; 1.26 3.57 16.87; 1.27 6.22 15.68; 2.52 5.39 15.69; 1.26 6.80 36.65; 2.52 4.76 36.65; 0.21 2.82 6.00; 1.05 1.63 7.98; 0.22 2.81 9.97; 1.04 1.63 11.97; 0.13 2.85 13.92; 1.89 0.44 6.00; 0.21 6.37 7.98; 1.89 0.44 9.98; 0.22 6.37 11.97; 1.89 0.44 13.99; 1.05 5.19 6.00; 1.89 4.00 7.98; 1.04 5.19 9.97; 1.89 4.00 11.92; 1.13 5.16 13.92"}, "run_times": ["structure search with the learned potential PET-MAD and D3 (87 atoms): 196 s on 16 vCPUs (Intel Xeon).", "r²SCAN+rVV10 relaxation of the stack in our DFT code (87 atoms): 178 s on 16 vCPUs (AMD EPYC).", "r²SCAN+rVV10 gating of the stack with frozen ions in our DFT code, 2 runs (87 atoms): 576 to 596 s each on 16 vCPUs (AMD EPYC).", "r²SCAN+rVV10 dielectric response of the bulk crystal in our DFT code (2 atoms): 11 s on 16 vCPUs (AMD EPYC)."]}